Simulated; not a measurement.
{"formula": "C8H10N2O2", "space_group": "P2_1", "property": "band gap", "method": {"name": "HSE06, without phonons or spin–orbit coupling, but for the values that name the coupling", "program": "dft", "known_error": "In our tests on crystals of molecules or rare-gas atoms, HSE06's gap was 2 to 4.6 eV narrower than our G₀W₀'s and 3.8 narrower than one measured band gap, though 0.3 above one edge of absorption."}, "notes": ["Coordinates of k are in the reciprocal axes of the conventional cell."], "structure": {"cell": {"a": 6.312, "b": 3.968, "c": 15.626, "beta": 98.78}, "sites": [["C", "2a", 0.0019, 0, 0.3537], ["C", "2a", 0.0677, 0.0495, 0.2734], ["C", "2a", 0.1304, 0.1199, 0.4279], ["C", "2a", 0.2271, 0.2375, 0.7993], ["C", "2a", 0.2561, 0.2261, 0.2673], ["C", "2a", 0.2976, 0.0597, 0.884], ["C", "2a", 0.3187, 0.2929, 0.4227], ["C", "2a", 0.38, 0.3464, 0.3419], ["H", "2a", 0.033, 0.2224, 0.9389], ["H", "2a", 0.081, 0.075, 0.4904], ["H", "2a", 0.145, 0.3672, 0.6404], ["H", "2a", 0.1931, 0.041, 0.7498], ["H", "2a", 0.3004, 0.6897, 0.0086], ["H", "2a", 0.3027, 0.2697, 0.2043], ["H", "2a", 0.3289, 0.0353, 0.0646], ["H", "2a", 0.3615, 0.3911, 0.7846], ["H", "2a", 0.4154, 0.3893, 0.4808], ["H", "2a", 0.4748, 0.9865, 0.6632], ["O", "2a", 0.0432, 0.4371, 0.8031], ["O", "2a", 0.463, 0.8866, 0.8917], ["N", "2a", 0.1753, 0.0905, 0.9458], ["N", "2a", 0.2205, 0.9009, 0.0228]], "relaxed_in": "r²SCAN+rVV10", "starting_structure": "a measured one from the Crystallography Open Database"}, "values": {"band_gap_eV": 4.95, "gap_type": "direct", "valence_top_at": "zone-boundary point k = (0, 0, 0.5)", "conduction_bottom_at": "zone-boundary point k = (0, 0, 0.5)", "least_direct_gap_eV": 4.95, "band_gap_with_spin_orbit_eV": 4.95}, "ground_state": {"method": "r²SCAN+rVV10", "program": "dft", "energy_above_hull_meV_per_atom": 231, "band_gap_eV": 4.13, "magnetic_order": "none"}, "notes_on_the_results": {"notes": ["The conduction bands are as low at Γ, to within 0.01 eV.", "Spin–orbit coupling doesn't change the gap in r²SCAN on this structure, and so is taken not to change HSE06's."]}, "run_times": {"this_property": ["HSE06 single point with band energies (44 atoms, 18 k-points, bands at 7 k-points): 18 s on 16 vCPUs (AMD EPYC).", "r²SCAN single point (44 atoms, 24 k-points): 28 s on 4 vCPUs (Intel Xeon).", "r²SCAN single point (44 atoms, 100 k-points): 9 s on 16 vCPUs (AMD EPYC).", "r²SCAN single point with band energies, 2 runs (44 atoms, 24 k-points): 14 s (bands at 68 k-points) and 14 s (bands at 30 k-points) on 16 vCPUs (AMD EPYC).", "r²SCAN+SOC single point with band energies (44 atoms, 24 k-points, with a search for the band edges over many further k-points): 61 s on 16 vCPUs (AMD EPYC).", "Together these used 33 vCPU-minutes.", "Of these, the runs added for a study of the band edges with spin–orbit coupling (methods run: r²SCAN, r²SCAN+SOC) used 28 vCPU-minutes.", "A calculation may also rest on runs that weren't added for it."]}}